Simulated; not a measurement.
{"material": "amorphous SiO₂/largely crystalline HfO₂ with an oxide layer of 75% Ho and 25% Ce", "family": "dipole layers between amorphous silica and largely crystalline hafnia", "design": {"dopant": "Ho", "codopant": "Ce", "share": 25}, "added_cations_1e14_per_cm2": {"Ce": 1.81, "Ho": 5.44}, "method": "Learned potentials made this structure. NEP89 quenched the two films, and PET-MAD relaxed them, and then, with every mass set to 25 u, melted the middle of the stack at 5000 K, held it at 3200 K for 4.5 ps, cooled it to 1400 K in 9 ps and then to 100 K, and relaxed it. r²SCAN in our DFT code at 500 eV (PAW, Γ point, dipole correction) then relaxed it for up to 12 steps, towards 0.12 eV/Å. Atoms tagged 0 stayed where the potentials put them, and those tagged 2 moved as one body. The undoped stacks' and crystalline oxides' values were calculated beforehand in our DFT code, with the same PAW files. A threshold shift is the vacuum step of a blank, which is the same stack with a layer of HfO₂, less this stack's. The learned potential is poor for open 4f shells, so it melted Y in place of Ho, and only the DFT relaxation tells the two apart. There Ho is trivalent, with its 4f electrons held in the core, so their levels are left out of the gap.", "check_against_measurements": "This method missed its check: for six elements, differences between mean shifts were 0.32 V off, where 0.25 was allowed and predicting no change gives 0.44. That supports a large change's direction, and not its size. The other quantities are unchecked. No measured shift was compared for Ce. No measured shift was compared for Ho.", "limits": "There is no silicon channel, gate metal or fixed charge, and the layer was put at the interface by hand. The potentials have no explicit long-range electrostatics. PET-MAD's energies favour large dipoles more than r²SCAN's do, so it probably exaggerates differences between layers. The slab's free faces can set its gap. The melt's height is fixed by an assumed volume for each oxide, which the added thickness mostly repeats.", "note": "This is one small glass. Its step scatters from glass to glass by 0.6 to 1.2 V, depending on the layer, so only the mean of many is a prediction. A state's shares are as our DFT code divides it among the atoms, and another division would give other shares.", "caution": "Some of these results are doubtful; see the notes after them.", "zero_of_the_shifts": "The blank only adds HfO₂ to HfO₂, which should shift nothing, yet its vacuum step lies 0.26 ± 0.05 V from that of the stack with no layer, for an unknown cause. So the zero of these shifts is unsure by about that much, and those from the blank were mostly more negative than the measured ones.", "threshold_shift_of_all_cells_V": {"mean": -0.411, "standard_error": 0.067, "cells": 126, "mean_from_the_stack_with_no_layer": -0.133}, "r2SCAN": {"vacuum_step_hafnia_less_silica_eV": -1.162, "slab_gap_eV": 1.565, "highest_filled_state_shares": {"O": 0.92, "Si": 0.0, "Hf": 0.04, "Ce": 0.01, "Ho": 0.03}, "lowest_empty_state_shares": {"O": 0.04, "Si": 0.0, "Hf": 0.0, "Ce": 0.96, "Ho": 0.0}, "threshold_shift_V": -0.766, "largest_force_left_eV_per_angstrom": 0.119, "dopants": {"Ce": {"effective_coordination_number": 4.47, "oxygen_bond_angstrom": 2.214, "share_of_its_oxygens_on_Si": 0.5, "share_of_its_oxygens_on_Hf": 0.25}, "Ho": {"effective_coordination_number": 4.88, "oxygen_bond_angstrom": 2.253, "share_of_its_oxygens_on_Si": 0.5, "share_of_its_oxygens_on_Hf": 0.42}}, "Si_O_Si_bridges": 41, "oxygens_on_one_Si": 14, "O_O_bonds": 0}, "structure_from_the_learned_potentials": {"cell_angstrom": [10.5, 10.5, 29.0], "elements": "O O O O Si O O Si Si Si O O Si O O O O Si Si O O O O O Si Si O Si O O O O O Si Si Si O Si Si Si Si O O O O O O Si O O O O O O O O O O Si Si Si O O Si O O Si O O O Si O O O O O Hf O O Hf O O O O Hf O O O O O O O Hf O Hf O Hf O O Hf O O Hf Hf Hf Hf O Hf Hf O O Hf O O Hf O O O O O O Hf Hf O Hf O O O O O Hf Hf Hf O O Hf O Hf O O Hf O O O O Ce Ce O O Ho O Ho Ho O O O Ho O Ho O O O O Ho O", "tags": "101101000001100010010001011001010111111110001101100101011110111010010001211112222122122111112211122211121112211212122121211121121212222212211222111111111111111111111", "positions_angstrom": [[3.306, 7.503, 8.869], [8.428, 9.501, 7.24], [1.096, 2.648, 9.54], [4.277, 7.88, 16.578], [6.46, 1.243, 5.764], [4.793, 3.777, 16.758], [7.334, 5.438, 5.481], [0.918, 10.482, 6.278], [5.293, 10.36, 8.009], [8.407, 6.592, 5.939], [3.147, 2.494, 5.847], [9.475, 8.994, 14.023], [6.835, 2.024, 13.637], [2.041, 4.934, 5.817], [6.105, 4.55, 7.731], [6.341, 0.931, 7.356], [5.33, 10.24, 9.613], [0.314, 2.493, 8.091], [7.405, 8.448, 7.936], [2.128, 10.393, 9.729], [0.814, 1.424, 7.001], [8.409, 8.034, 5.109], [5.873, 8.886, 7.547], [4.898, 5.477, 9.721], [0.693, 5.272, 6.685], [6.775, 9.893, 10.294], [3.945, 3.84, 11.929], [3.574, 0.929, 5.892], [9.287, 2.164, 8.484], [5.15, 2.888, 9.75], [3.861, 0.274, 7.368], [3.891, 1.233, 11.306], [2.281, 0.068, 5.38], [0.854, 9.606, 9.107], [3.631, 8.26, 12.616], [9.643, 7.469, 14.654], [5.735, 5.436, 14.914], [1.78, 6.939, 9.176], [9.087, 1.201, 9.775], [4.947, 4.075, 15.17], [2.56, 0.358, 11.236], [7.872, 6.982, 7.432], [10.147, 10.115, 5.33], [5.003, 0.852, 5.094], [6.136, 2.197, 12.168], [0.781, 8.091, 9.691], [0.218, 3.897, 7.35], [4.768, 2.604, 11.349], [1.382, 1.315, 11.859], [9.927, 5.966, 5.914], [1.153, 6.205, 7.913], [4.475, 7.578, 11.348], [7.592, 0.254, 5.104], [2.688, 9.498, 12.1], [3.555, 4.084, 7.858], [6.757, 9.553, 11.831], [2.777, 7.124, 13.308], [7.594, 0.745, 9.993], [0.603, 2.587, 11.141], [6.264, 4.364, 6.099], [3.924, 6.656, 10.142], [10.034, 10.394, 9.574], [2.367, 6.055, 10.485], [4.898, 4.13, 8.771], [9.558, 2.046, 11.074], [6.743, 2.852, 5.649], [3.355, 4.049, 6.232], [0.68, 3.902, 12.05], [0.94, 9.397, 7.482], [4.732, 4.597, 5.544], [8.635, 9.6, 5.631], [7.475, 8.62, 9.537], [4.532, 9.561, 22.09], [8.286, 6.168, 18.266], [8.438, 7.841, 20.184], [3.11, 4.271, 20.251], [9.602, 4.422, 18.185], [7.301, 0.815, 23.85], [2.003, 9.559, 21.884], [0.761, 2.561, 23.473], [7.3, 7.817, 23.862], [5.944, 1.693, 18.639], [7.3, 4.31, 23.856], [4.857, 4.315, 23.899], [4.201, 0.74, 18.404], [4.857, 7.809, 23.901], [4.536, 2.563, 22.085], [3.105, 7.856, 20.222], [8.526, 2.626, 18.332], [8.424, 4.406, 20.183], [8.896, 4.632, 16.284], [5.686, 6.102, 18.146], [6.006, 2.562, 23.479], [9.779, 9.561, 22.093], [4.366, 4.453, 18.544], [5.891, 4.247, 19.868], [7.228, 2.656, 19.809], [4.859, 0.814, 23.901], [7.252, 6.07, 21.901], [6.004, 9.561, 23.482], [0.359, 6.086, 18.128], [3.124, 6.03, 18.358], [9.674, 0.836, 18.316], [0.755, 6.062, 23.475], [1.698, 2.593, 19.735], [1.676, 9.548, 19.753], [0.534, 2.503, 17.835], [3.418, 7.812, 22.37], [6.0, 6.062, 23.482], [0.581, 4.255, 19.805], [0.306, 9.595, 18.144], [8.665, 7.813, 22.384], [9.005, 0.79, 16.376], [7.25, 9.563, 21.897], [6.997, 6.056, 19.799], [4.535, 6.064, 22.082], [10.113, 4.315, 23.904], [8.24, 9.583, 18.183], [2.054, 7.815, 23.848], [8.229, 0.777, 20.195], [9.781, 6.065, 22.089], [1.673, 6.046, 19.753], [7.115, 9.394, 19.822], [3.186, 0.773, 20.22], [3.421, 4.313, 22.367], [5.577, 9.667, 18.482], [2.969, 9.536, 18.189], [2.007, 2.564, 21.884], [5.885, 7.753, 20.051], [2.054, 4.309, 23.841], [4.373, 7.805, 18.506], [3.422, 0.812, 22.368], [8.668, 4.314, 22.382], [10.114, 0.813, 23.902], [9.783, 2.565, 22.09], [0.759, 9.559, 23.474], [0.596, 7.812, 19.923], [8.671, 0.813, 22.379], [2.054, 0.81, 23.838], [6.824, 8.653, 15.771], [9.732, 7.835, 18.305], [2.005, 6.068, 21.888], [10.112, 7.81, 23.906], [7.256, 2.568, 21.895], [0.188, 6.323, 14.17], [2.156, 2.354, 15.966], [6.926, 8.708, 13.718], [0.589, 0.875, 19.918], [5.857, 2.806, 14.664], [3.27, 9.356, 15.589], [8.182, 6.729, 14.22], [9.513, 4.4, 14.236], [2.419, 5.031, 12.885], [4.607, 8.925, 13.739], [6.98, 0.495, 14.283], [3.364, 3.942, 14.669], [7.185, 6.34, 16.251], [0.496, 2.888, 14.836], [6.833, 0.17, 16.571], [1.549, 0.441, 15.319], [4.296, 0.64, 16.376], [3.134, 2.574, 18.266], [9.516, 7.629, 16.285], [9.908, 0.759, 14.486], [8.38, 2.533, 13.698]]}, "structure_after_r2SCAN": {"cell_angstrom": [10.5, 10.5, 29.0], "elements": "O O O O Si O O Si Si Si O O Si O O O O Si Si O O O O O Si Si O Si O O O O O Si Si Si O Si Si Si Si O O O O O O Si O O O O O O O O O O Si Si Si O O Si O O Si O O O Si O O O O O Hf O O Hf O O O O Hf O O O O O O O Hf O Hf O Hf O O Hf O O Hf Hf Hf Hf O Hf Hf O O Hf O O Hf O O O O O O Hf Hf O Hf O O O O O Hf Hf Hf O O Hf O Hf O O Hf O O O O Ce Ce O O Ho O Ho Ho O O O Ho O Ho O O O O Ho O", "tags": "101101000001100010010001011001010111111110001101100101011110111010010001211112222122122111112211122211121112211212122121211121121212222212211222111111111111111111111", "positions_angstrom": [[3.285, 7.492, 8.924], [8.428, 9.501, 7.24], [1.073, 2.644, 9.555], [3.864, 7.498, 16.44], [6.46, 1.243, 5.764], [4.32, 3.382, 16.641], [7.334, 5.438, 5.481], [0.918, 10.482, 6.278], [5.293, 10.36, 8.009], [8.407, 6.592, 5.939], [3.147, 2.494, 5.847], [9.168, 8.71, 14.012], [6.602, 1.752, 13.633], [2.041, 4.934, 5.817], [6.105, 4.55, 7.731], [6.341, 0.931, 7.356], [5.304, 10.219, 9.609], [0.314, 2.493, 8.091], [7.405, 8.448, 7.936], [2.094, 10.378, 9.673], [0.814, 1.424, 7.001], [8.409, 8.034, 5.109], [5.873, 8.886, 7.547], [4.897, 5.464, 9.732], [0.693, 5.272, 6.685], [6.747, 9.871, 10.291], [3.884, 3.809, 11.877], [3.574, 0.929, 5.892], [9.287, 2.164, 8.484], [5.129, 2.869, 9.732], [3.861, 0.274, 7.368], [3.809, 1.195, 11.254], [2.281, 0.068, 5.38], [0.811, 9.584, 9.096], [3.451, 8.185, 12.603], [9.324, 7.176, 14.618], [5.424, 5.044, 14.845], [1.751, 6.926, 9.189], [9.055, 1.184, 9.755], [4.605, 3.701, 15.081], [2.491, 0.314, 11.187], [7.872, 6.982, 7.432], [10.147, 10.115, 5.33], [5.003, 0.852, 5.094], [6.021, 2.074, 12.143], [0.745, 8.073, 9.691], [0.218, 3.897, 7.35], [4.693, 2.554, 11.308], [1.316, 1.245, 11.828], [9.927, 5.966, 5.914], [1.153, 6.205, 7.913], [4.392, 7.459, 11.436], [7.592, 0.254, 5.104], [2.586, 9.43, 12.016], [3.555, 4.084, 7.858], [6.676, 9.512, 11.819], [2.539, 7.091, 13.306], [7.564, 0.721, 9.982], [0.554, 2.53, 11.144], [6.264, 4.364, 6.099], [3.883, 6.595, 10.166], [9.994, 10.37, 9.566], [2.319, 5.995, 10.475], [4.898, 4.13, 8.771], [9.505, 2.022, 11.067], [6.743, 2.852, 5.649], [3.355, 4.049, 6.232], [0.624, 3.824, 12.084], [0.94, 9.397, 7.482], [4.732, 4.597, 5.544], [8.635, 9.6, 5.631], [7.467, 8.603, 9.539], [4.065, 9.186, 21.983], [7.854, 5.792, 18.156], [7.982, 7.464, 20.08], [2.672, 3.906, 20.135], [9.174, 4.079, 18.11], [6.834, 0.439, 23.742], [1.536, 9.184, 21.776], [0.294, 2.186, 23.365], [6.833, 7.442, 23.754], [5.571, 1.245, 18.526], [6.833, 3.935, 23.748], [4.39, 3.94, 23.791], [3.788, 0.343, 18.291], [4.39, 7.434, 23.794], [4.069, 2.188, 21.978], [2.667, 7.48, 20.1], [8.13, 2.274, 18.243], [7.977, 4.043, 20.083], [8.57, 4.312, 16.171], [5.258, 5.709, 18.013], [5.538, 2.186, 23.371], [9.312, 9.185, 21.985], [3.927, 4.083, 18.431], [5.457, 3.841, 19.725], [6.807, 2.268, 19.697], [4.391, 0.438, 23.794], [6.784, 5.695, 21.793], [5.537, 9.186, 23.374], [-0.071, 5.736, 18.051], [2.684, 5.656, 18.236], [9.27, 0.473, 18.274], [0.288, 5.686, 23.367], [1.281, 2.212, 19.62], [1.263, 9.17, 19.649], [0.17, 2.076, 17.747], [2.95, 7.436, 22.262], [5.533, 5.687, 23.374], [0.148, 3.873, 19.686], [-0.123, 9.224, 18.079], [8.197, 7.438, 22.276], [8.598, 0.421, 16.343], [6.783, 9.188, 21.789], [6.547, 5.666, 19.683], [4.067, 5.688, 21.974], [9.646, 3.94, 23.796], [7.81, 9.212, 18.098], [1.587, 7.439, 23.74], [7.812, 0.401, 20.096], [9.313, 5.69, 21.981], [1.245, 5.679, 19.65], [6.665, 9.011, 19.715], [2.771, 0.382, 20.105], [2.953, 3.937, 22.259], [5.154, 9.265, 18.339], [2.548, 9.159, 18.056], [1.54, 2.189, 21.776], [5.441, 7.365, 19.922], [1.587, 3.933, 23.734], [3.945, 7.412, 18.365], [2.955, 0.436, 22.26], [8.201, 3.938, 22.274], [9.646, 0.438, 23.794], [9.316, 2.19, 21.982], [0.292, 9.184, 23.366], [0.157, 7.444, 19.855], [8.204, 0.438, 22.271], [1.586, 0.434, 23.73], [6.489, 8.29, 15.665], [9.3, 7.479, 18.258], [1.537, 5.693, 21.781], [9.644, 7.434, 23.798], [6.789, 2.192, 21.787], [-0.073, 6.077, 14.176], [1.864, 1.977, 15.862], [6.689, 8.438, 13.615], [0.173, 0.502, 19.857], [5.514, 2.404, 14.643], [2.87, 8.986, 15.476], [7.889, 6.434, 14.12], [9.33, 4.117, 14.193], [2.33, 4.942, 12.844], [4.399, 8.827, 13.75], [6.776, 0.208, 14.242], [3.043, 3.626, 14.51], [6.863, 6.008, 16.123], [0.182, 2.537, 14.804], [6.467, -0.222, 16.507], [1.166, 0.094, 15.254], [3.853, 0.285, 16.265], [2.75, 2.185, 18.169], [9.098, 7.287, 16.236], [9.519, 0.484, 14.498], [8.132, 2.281, 13.742]]}, "notes_on_the_results": {"known_limit": "Where our DFT code holds a lanthanide's 4f shell in the core, it uses pslibrary's PAW files with an added f projector. That projector was set by agreement with VASP, so a repeat in VASP isn't wholly independent. "}, "run_times": ["melt and quench of 2 cells with the learned potential PET-MAD, 64 runs (165 atoms): 2,097 to 5,542 s each on 4 vCPUs (AMD EPYC, Intel Xeon).", "r²SCAN relaxation in our DFT code, 128 runs (165 atoms): 341 to 6,477 s each on 16 vCPUs (AMD EPYC, Intel Xeon).", "HSE06 single point in our DFT code, 4 runs (165 atoms): 601 to 777 s each on 16 vCPUs (AMD EPYC)."]}